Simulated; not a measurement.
{"formula": "CdS", "space_group": "F-43m", "property": "sound speeds, the Debye temperature, and rough estimates of the thermal conductivity", "method": {"name": "Christoffel's equation for sound, starting from the crystal as relaxed in r²SCAN+D4", "program": "dft", "run_in": "r²SCAN+D4", "by_quantity": ["Debye temperature, longitudinal speed of sound, transverse speed of sound: r²SCAN+D4, from the elastic constants"], "in_general": "The elastic constants, from strained cells in the ground state's own method, give the speeds and the Debye temperature. Cahill's model gives the conductivity of a glass, and Slack's formula a rough one for the crystal, with no scattering calculated and the anharmonicity guessed from Poisson's ratio. In our test on 51 measured crystals, with r²SCAN's elastic constants, Slack's was typically off by a factor of 2.6, either way. The ground state's own program gives the stresses. Our own scripts fit the elastic constants to them, and apply the published formulas."}, "structure": {"cell": {"a": 5.856}, "sites": [["Cd", "4a", 0, 0, 0], ["S", "4c", 0.25, 0.25, 0.25]], "relaxed_in": "r²SCAN+D4", "starting_structure": "a measured one from the Crystallography Open Database"}, "values": {"longitudinal_sound_speed_of_a_polycrystal_in_km/s": 4.21, "shear_sound_speed_of_a_polycrystal_in_km/s": 1.87, "Debye_mean_of_the_sound_speeds_in_km/s": 2.08, "highest_sound_speed_in_any_direction_in_km/s": 4.49, "lowest_sound_speed_in_any_direction_in_km/s": 1.36, "acoustic_impedance_of_a_polycrystal_in_MRayl": 20.1, "Debye_temperature_from_the_elastic_constants_in_K": 211, "least_lattice_thermal_conductivity_at_300_K_by_Cahill's_model_in_W/(m_K)": 0.49, "lattice_thermal_conductivity_at_300_K_by_Slack's_formula_in_W/(m_K)": 2.2}, "notes_on_the_results": {"notes": ["Sound, from the elastic constants by the DFT code's r²SCAN+D4: in a polycrystal 4.21 km/s lengthwise and 1.87 in shear, from a bulk modulus of 62.3 GPa, a shear modulus of 16.7 GPa and a density of 4.78 g/cm³. Its acoustic impedance is 20.1 MRayl.", "The three waves' speeds in km/s are 3.94, 2.31 and 2.31 along a. Over all directions they range from 1.36 to 4.49.", "Debye temperature: 211 K, from a mean speed of 2.08 km/s, which is over the single crystal's directions and weights the slowest waves most.", "Cahill's model gives 0.49 W/(m K) at 300 K for the conductivity that its lattice would have as a glass, which is roughly the least that it could have.", "Slack's formula gives 2.2 W/(m K) at 300 K, for 2 atoms in the primitive cell and a Grüneisen parameter of 2.38, which is only guessed from Poisson's ratio, 0.38. No scattering of phonons was calculated.", "A scan of these strained cells with the program dftd4 found no sharp step in D4."]}, "run_times": {"this_calculation": ["r²SCAN+D4 relaxation in a fixed cell for the elastic constants, 3 runs (2 atoms, 7×7×7 k-mesh): from 2 s (1 step) to 23 s (3 steps) on 4 vCPUs, summing to 48 s.", "dftd4, D4 dispersion coefficients under strain (2 atoms): 1 s on 4 vCPUs (Intel Xeon).", "Together these used 3.3 vCPU-minutes."]}}